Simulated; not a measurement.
{"formula": "Sr2SmSbO6", "space_group": "P2_1/c", "property": "lattice thermal conductivity", "of": {"temperature_K": 600}, "method": {"name": "the phonons' Boltzmann equation with three-phonon, four-phonon and isotope scattering, and wave-like tunnelling between branches, on forces from r²SCAN", "program": "Our DFT code, phono3py 4.13 and FourPhonon 1.3, with our own scripts for the force constants", "known_error": "In our test of r²SCAN near 300 K on 7 crystals with such strongly damped phonons, it was typically a factor of 1.4 from the measured value, and mostly too low."}, "notes": ["The crystal is taken as perfectly ordered, and any mixing of its elements on one kind of site, as in a solid solution, would usually lower the conductivity, and greatly if their masses differ widely.", "The conductivity is a mean over directions, for the perfect lattice as it is at 0 K, whether or not that survives to this temperature.", "The force constants were fitted to the forces in 70 randomly displaced supercells, with Born charges found by perturbation theory in our DFT code with r²SCAN.", "The strongest bonds set the cubic forces' share, which says little of a loosely held atom.", "The carriers' medians are weighted by the heat that each mode carries, and that of the free path needn't be the product of the other two. These medians follow whichever modes still carry the heat, so more scattering can raise them.", "Branches are counted from the lowest at each wavevector.", "The phonons' mesh has 315 wavevectors, and a listed mode's share of the heat is that of all its equivalent wavevectors together. The modes nearest Γ also stand for the longer waves that the mesh misses, so their shares, and those of the lowest frequencies, depend on the mesh. The four-phonon rates are sampled at random, so the lifetime and share of a mode that is scattered mostly that way can be far off.", "Tunnelling between branches is in the conductivity, and is left out of the shares of the heat and of the medians.", "The 4f levels of Sm, which scatter phonons and hold heat in a real crystal, are left out.", "Wavevectors q are in the reciprocal axes of the conventional cell.", "Our tests of these vibrations against measurement had no crystal with a partly filled 4f shell in the core.", "The values leave out spin–orbit coupling.", "The remaining notes are on the crystal's structure and ground state.", "Sm is calculated as trivalent, with its 4f electrons held in the core, so their moment and levels are left out. Its PAW file is pslibrary's, regenerated with an added f projector that was set by agreement with VASP.", "Sm's empty 4f level may really lie below the conduction band, and narrow the gap.", "The gap in r²SCAN is usually too narrow, unless a real 4f level lies inside it.", "The ground state's values with spin–orbit coupling are our DFT code's without it, plus the changes that VASP finds in r²SCAN, since our DFT code can't add it with our PAW files that hold 4f electrons in the core."], "caution": "Some of these results are doubtful; see the notes after them.", "values": {"conductivity_W_per_m_K": 1.7, "conductivity_by_axis_W_per_m_K": {"a": 1.7, "b": 1.6, "c": 1.6}, "principal_conductivities_W_per_m_K": [1.6, 1.6, 1.9], "isotopically_pure_conductivity_W_per_m_K": 1.7, "conductivity_in_100_nm_grains_W_per_m_K": 1.5, "conductivity_by_axis_within_one_100_nm_grain_W_per_m_K": {"a": 1.5, "b": 1.5, "c": 1.4}, "frequency_below_which_heat_is_carried_in_100_nm_grains_cm-1": {"50%": 65, "90%": 283}, "percent_of_heat_by_the_lowest_three_branches_in_100_nm_grains": 62, "lattice_thermal_diffusivity_mm2_per_s": 0.63, "isochoric_heat_capacity_MJ_per_m3_K": 2.69, "heat_carriers": {"median_free_path_nm": 11, "median_speed_km_per_s": 2.9, "median_lifetime_ps": 3.5, "percent_of_heat_capacity_that_carries_half_the_heat": 0.41}, "frequency_below_which_heat_is_carried_cm-1": {"50%": 56, "90%": 216}, "percent_of_heat_by_frequency_cm-1": {"0 to 50": 42, "50 to 100": 31, "100 to 150": 11, "150 to 200": 5, "200 to 250": 2, "250 to 300": 1, "300 to 350": 1, "350 to 400": 1, "400 to 450": 1, "over 450": 5}, "percent_of_heat_by_branch": {"1": 22, "2": 22, "3": 25, "4": 2, "5": 2, "6": 1, "7 to 60": 28}, "modes_that_carry_the_most_heat": [{"branch": 3, "at": "q = (1/9, 0, 0)", "equivalent_wavevectors": 2, "frequency_cm-1": 45, "speed_km_per_s": 5.5, "lifetime_ps": 10.0, "percent_of_heat": 4.2}, {"branch": 3, "at": "q = (0, 0, 1/5)", "equivalent_wavevectors": 2, "frequency_cm-1": 51, "speed_km_per_s": 6.1, "lifetime_ps": 7.0, "percent_of_heat": 3.7}, {"branch": 3, "at": "q = (1/9, 1/7, −1/5)", "equivalent_wavevectors": 4, "frequency_cm-1": 65, "speed_km_per_s": 5.5, "lifetime_ps": 4.0, "percent_of_heat": 3.1}, {"branch": 3, "at": "q = (0, 1/7, 0)", "equivalent_wavevectors": 2, "frequency_cm-1": 47, "speed_km_per_s": 5.6, "lifetime_ps": 5.7, "percent_of_heat": 2.9}, {"branch": 3, "at": "q = (0, 1/7, 1/5)", "equivalent_wavevectors": 4, "frequency_cm-1": 68, "speed_km_per_s": 5.6, "lifetime_ps": 3.7, "percent_of_heat": 2.9}, {"branch": 2, "at": "q = (0, 1/7, 0)", "equivalent_wavevectors": 2, "frequency_cm-1": 30, "speed_km_per_s": 3.6, "lifetime_ps": 13, "percent_of_heat": 2.7}, {"branch": 3, "at": "q = (1/9, 0, −1/5)", "equivalent_wavevectors": 2, "frequency_cm-1": 43, "speed_km_per_s": 5.7, "lifetime_ps": 6.3, "percent_of_heat": 2.7}, {"branch": 3, "at": "q = (1/9, 1/7, 0)", "equivalent_wavevectors": 4, "frequency_cm-1": 69, "speed_km_per_s": 5.7, "lifetime_ps": 3.3, "percent_of_heat": 2.6}], "heat_capacity_weighted_anharmonic_linewidth_percent_of_frequency": 6.4, "cubic_forces_at_classical_thermal_displacements_percent_of_harmonic": 20, "four_phonon_percent_of_heat_carrying_phonons_scattering": 17, "tunnelling_percent_of_conductivity": 33}, "structure": {"cell": {"a": 5.859, "b": 5.948, "c": 10.159, "beta": 124.89}, "sites": [["Sr", "4e", 0.2602, 0.0388, 0.7503], ["Sm", "2a", 0, 0, 0], ["Sb", "2d", 0.5, 0, 0.5], ["O", "4e", 0.1845, 0.0268, 0.2691], ["O", "4e", 0.2714, 0.6933, 0.0429], ["O", "4e", 0.3582, 0.2276, 0.0473]], "relaxed_in": "r²SCAN", "starting_structure": "a calculated one from the Materials Project"}, "ground_state": {"method": "r²SCAN", "program": "our DFT code", "energy_above_hull_meV_per_atom": 0, "magnetic_order_without_4f_moments": "none"}, "notes_on_the_results": {"notes": ["The direction of the lowest principal value lies 22° from c.", "The conductivity would be 15% higher without four-phonon scattering, and unchanged in the relaxation-time approximation.", "Our own correction for the longest sound waves, which phono3py's mesh samples poorly, gives 12% of the conductivity.", "The grains' walls are taken to scatter every phonon. The conductivity in grains includes 0.56 W/(m K) of tunnelling, which was calculated again with the walls' scattering added to the modes' widths. The values by axis within one grain include tunnelling.", "Tunnelling isn't calculated again for the mean values without four-phonon scattering and with one isotope of each element, but is held at 0.56 W/(m K).", "By the fitted force constants, the lowest optical mode at Γ is 85 cm⁻¹, with 38% of its kinetic energy on Sr, 37% on Sm, 13% on O and 12% on Sb; and the lowest mode of the waves that double the cell, at q = (0, 0, 1/2), is 57 cm⁻¹, moving the atoms mostly along a, with 34% of its kinetic energy on Sr, 32% on Sm, 17% on Sb and 17% on O. A mode can be low because its atoms are heavy, so these shares needn't show which atom is held most loosely.", "At 600 K its phonons are strongly damped. Heat then also shifts their frequencies, which is left out, and can change the value by a third or more.", "A separate calculation of its harmonic spectrum, by frozen waves, found no imaginary mode at its own wavevectors.", "The remaining notes are on the crystal's structure and ground state.", "Learned potentials relaxed some other structures of this formula and put them higher, and DFT didn't calculate them, so one may still be lower."]}, "run_times": {"this_property": ["Drawing of randomly displaced supercells: 2 s on 4 vCPUs (Intel Xeon).", "Our DFT code, r²SCAN single point, 60 runs: from 8 s (60 atoms, 6 k-points) to 32 s (100 atoms, 2×2×2 k-mesh) on 16 vCPUs (AMD EPYC), summing to 14 min.", "Our DFT code, r²SCAN single point, 14 runs: from 16 s (60 atoms, 4 k-points) to 29 s (80 atoms, 2 k-points) on 4 vCPUs (AMD EPYC), summing to 6.1 min.", "Our DFT code, r²SCAN DFPT permittivity and Born charges with their ground state (20 atoms, 36 k-points, 144-point k-mesh for the field's response in a reduced basis): 8.5 min on 4 vCPUs (AMD EPYC).", "phono3py and FourPhonon, phonon Boltzmann transport with three-phonon scattering and randomly sampled four-phonon processes, after a fit of force constants to given forces (20 atoms, 315 three-phonon q-points): 5.1 min on 16 vCPUs (AMD EPYC).", "Together these used 6.0 vCPU-hours."]}}